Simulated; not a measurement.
{"formula": "La2(HPO3)3", "space_group": "Pnma", "property": "electric field gradients and quadrupole couplings", "method": {"name": "r²SCAN", "program": "dft", "known_error": "In our tests on 74 crystals, 83 quadrupole couplings of various elements lay typically 10% from the measured ones, and within 25% four times in five, though small ones can be far off."}, "notes": ["The gradients are for atoms at rest. Vzz is the tensor's principal value of largest size. A coupling is the size of eQVzz/h, for the isotope's tabulated quadrupole moment Q (Stone, IAEA, INDC(NDS)-0833, 2021). A site's number counts its element's sites in the structure's order.", "Our tests had no ²H. Where water or a CH₃, NH₃ or NH₄ group turns, a measured coupling is an average, and can be far smaller.", "The remaining notes are on the crystal's structure and ground state.", "The gap in r²SCAN is typically 20 to 30% too narrow, by our tests."], "caution": "Some of these results are doubtful; see the notes after them.", "values": {"sites": {"La": {"Vzz_1e21_V_per_m2": 12.0, "asymmetry": 0.6, "Vzz_axis": "at 78° to its shortest bond (to O)", "isotope": "139La", "quadrupole_coupling_size_MHz": 59.6, "highest_NQR_line_MHz": 12.3}, "H1": {"Vzz_1e21_V_per_m2": 1.64, "asymmetry": 0.02, "isotope": "2H", "quadrupole_coupling_size_MHz": 0.114, "highest_NQR_line_MHz": 0.086}, "H2": {"Vzz_1e21_V_per_m2": 1.75, "asymmetry": 0.03, "isotope": "2H", "quadrupole_coupling_size_MHz": 0.121, "highest_NQR_line_MHz": 0.091}, "P1": {"Vzz_1e21_V_per_m2": -1.84, "asymmetry": 0.65}, "P2": {"Vzz_1e21_V_per_m2": -2.72, "asymmetry": 0.96}, "O1": {"Vzz_1e21_V_per_m2": 5.71, "asymmetry": 0.38, "isotope": "17O", "quadrupole_coupling_size_MHz": 3.53, "highest_NQR_line_MHz": 1.03}, "O2": {"Vzz_1e21_V_per_m2": 6.64, "asymmetry": 0.26, "isotope": "17O", "quadrupole_coupling_size_MHz": 4.11, "highest_NQR_line_MHz": 1.22}, "O3": {"Vzz_1e21_V_per_m2": 7.16, "asymmetry": 0.37, "isotope": "17O", "quadrupole_coupling_size_MHz": 4.43, "highest_NQR_line_MHz": 1.3}, "O4": {"Vzz_1e21_V_per_m2": 7.54, "asymmetry": 0.12, "isotope": "17O", "quadrupole_coupling_size_MHz": 4.66, "highest_NQR_line_MHz": 1.4}, "O5": {"Vzz_1e21_V_per_m2": 7.45, "asymmetry": 0.27, "isotope": "17O", "quadrupole_coupling_size_MHz": 4.61, "highest_NQR_line_MHz": 1.36}}}, "structure": {"cell": {"a": 8.31, "b": 14.621, "c": 7.071}, "sites": [["La", "8d", 0.1999, 0.0731, 0.1513], ["H", "4c", 0.3787, 0.25, 0.5584], ["H", "8d", 0.1075, 0.1854, 0.732], ["P", "4c", 0.4662, 0.25, 0.3882], ["P", "8d", 0.0495, 0.1023, 0.6639], ["O", "4c", 0.1468, 0.25, 0.0709], ["O", "8d", 0.0667, 0.0316, 0.8266], ["O", "8d", 0.0733, 0.6606, 0.7872], ["O", "8d", 0.1253, 0.6128, 0.3888], ["O", "8d", 0.1622, 0.0716, 0.5042]], "relaxed_in": "r²SCAN", "starting_structure": "a measured one from the Crystallography Open Database"}, "ground_state": {"method": "r²SCAN", "program": "dft", "energy_above_hull_meV_per_atom": 38, "magnetic_order": "none"}, "notes_on_the_results": {"notes": ["Where the asymmetry is near 1, Vzz's sign and axis say little."]}, "run_times": {"this_property": ["r²SCAN single point with electric field gradients (68 atoms, 48 k-points): 30 s on 16 vCPUs (AMD EPYC)."]}}